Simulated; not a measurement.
{"material": "amorphous Ti₄₅Hf₃₄Nb₂₁ oxide", "family": "optical oxide films and glasses", "design": {"base": "Ti", "second": "Hf", "second_percent": 34, "third": "Nb", "third_percent": 21, "fourth": null, "fourth_percent": 0}, "nominal_atomic_percent": {"Hf": 10.95, "Nb": 6.76, "O": 67.79, "Ti": 14.49}, "method": "The learned potential PET-MAD-S 1.6 cooled 6 melts of about 99 atoms (starting temperature 3700 to 4300 K) at 82 to 95 K/ps, with its pressure corrected to DFT's, to 45% of their starting temperature, and then to 300 K in a few ps. r²SCAN+rVV10 then relaxed each glass's atoms and volume at 0 K. Springs kept the hot anions from pairing. So fast a quench leaves more disorder than a real glass has, and the composition may really crystallise or unmix. VASP then calculated the cells in r²SCAN+rVV10 at one k-point, without spin. A cell counts as relaxed if no force is over 0.15 eV/Å. A learned potential proposes how the ions follow a strain or a field, and directions in which it slides are pinned. That can leave one cell's modulus a fifth too high. The moduli are Voigt's averages, an upper bound. Neighbours are counted within 1.32 times the cation's usual distance to its three nearest anions, and their means are over the cations. The mean bond length averages each kind of bond's median. The formation energy is from the elements' crystals and molecules, whose runs had their own cutoff and k-meshes, with no correction. The electrons' responses are plain r²SCAN's. The spectrum is of independent electrons on a finer mesh, with the empty bands raised by HSE06's shift. Tauc's line is fitted where α is 30,000 to 200,000 per cm, and no gap is given where it ends well below the cells' lowest transitions. The index is at 633 nm, from ε∞ in a finite field, with that spectrum's dispersion.", "check_against_measurements": {"summary": "Against measurements on dense films and bulk glasses of oxides and oxynitrides, this method's mean error, and its root-mean-square error in a change, were: density 1% low and 5% (45 cases); Young's modulus 18% low and 21% (29 cases); index 1% high and 3% (34 cases); dielectric constant κ 3% low and 37% (76 cases); Tauc gap 13% low and 23% (31 cases, and 1 with no value). Over amorphous materials of all sorts, they were 1% high and 2% for 50 bond lengths, and 1% high and 13% for 53 coordination numbers. No formation energy or thermal conductivity was compared.", "properties": {"density": {"bar": "met", "least_change_taken_as_resolved": "12%"}, "Young's modulus": {"bar": "missed, with an error in a change of 21% (23% among films), against a bar of 11% and 64% for predicting no change", "least_change_taken_as_resolved": "26%"}, "refractive index": {"bar": "missed, with an error in a change of 4.1% among films, against a bar of 3.5% and 19% for predicting no change", "least_change_taken_as_resolved": "7%"}, "dielectric constant κ": {"bar": "missed, with an error in a change of 37% (45% among films), against a bar of 15% and 90% for predicting no change", "least_change_taken_as_resolved": "57%"}, "Tauc gap": {"bar": "missed, with an error in a change of 23%, against a bar of 9% and 39% for predicting no change", "least_change_taken_as_resolved": "26%"}, "mean bond length": {"bar": "missed, with an error in a change of 2.7% among films, against a bar of 2% and 22% for predicting no change", "least_change_taken_as_resolved": "4%"}, "mean coordination number": {"bar": "missed, with an error in a change of 13% (15% among films), against a bar of 10% and 69% for predicting no change", "least_change_taken_as_resolved": "17%"}}}, "density_g_per_cm3": {"mean": 6.062, "standard_error": 0.051, "cells": 6}, "youngs_modulus_gpa": {"mean": 121.541, "standard_error": 7.307, "cells": 5}, "refractive_index": {"mean": 2.264, "standard_error": 0.02, "cells": 4}, "static_dielectric_constant": {"mean": 24.07, "standard_error": 1.341, "cells": 4}, "tauc_gap_ev": {"mean": 4.215, "standard_error": 0.071, "cells": 4}, "mean_coordination": {"mean": 5.995, "standard_error": 0.053, "cells": 6}, "mean_bond_length_angstrom": {"mean": 2.015, "standard_error": 0.005, "cells": 6}, "formation_energy_ev_per_atom": {"mean": -3.341, "standard_error": 0.008, "cells": 6}, "reuss_lower_bound_on_youngs_modulus_gpa": 95.092, "neighbours": {"Hf": {"O": {"number": 6.585, "median_distance_angstrom": 2.116}}, "Nb": {"O": {"number": 5.95, "median_distance_angstrom": 1.986}}, "O": {"Hf": {"number": 1.065, "median_distance_angstrom": 2.116}, "Nb": {"number": 0.592, "median_distance_angstrom": 1.986}, "Ti": {"number": 1.192, "median_distance_angstrom": 1.941}}, "Ti": {"O": {"number": 5.57, "median_distance_angstrom": 1.941}}}, "spectrum": {"note": "Near and below the gap it includes the defect states that so fast a quench leaves.", "photon_energy_ev": [3.2, 3.7, 4.2, 4.7, 5.2, 5.7, 6.2, 6.7, 7.2], "epsilon_2": [0.0, 0.0, 0.029, 0.729, 2.803, 4.751, 5.559, 5.43, 5.412]}, "notes_on_the_results": {"remarks": ["Cell 4 gave no elastic constants. They came out unstable, which this method's noise can cause.", "HSE06's highest filled and lowest empty levels at Γ, which may be a defect's, lie 4.26, 4.15, 4.28, 4.26 eV apart in the cells. It puts the six levels on each side of the gap 1.18 eV further apart, on average, than r²SCAN does.", "Tauc's line is fitted to the cells' mean r²SCAN spectrum of independent electrons, raised by that much, where α is 30,000 to 200,000 cm⁻¹. α first reaches 10,000 cm⁻¹ at 4.35 eV and 100,000 cm⁻¹ at 4.85 eV.", "The cells' own indices are 2.284, 2.310, 2.223, 2.238, and those cells' mean density is 6.027 g/cm³."]}, "run_times": ["melt and quench on the learned potential PET-MAD-S 1.6 (with VASP's single points, to correct its pressure), 6 runs (96 to 103 atoms): 7,635 to 8,369 s each on 4 vCPUs (AMD EPYC).", "r²SCAN+rVV10 relaxation in VASP, 6 runs (96 to 103 atoms): 382 to 4,881 s each on 16 vCPUs (AMD EPYC, Intel Xeon).", "r²SCAN response to a field in VASP, 4 runs (96 to 100 atoms): 1,970 to 2,604 s each on 16 vCPUs (AMD EPYC, Intel Xeon).", "r²SCAN+rVV10 force constants in VASP, 4 runs (96 to 100 atoms): 561 to 4,580 s each on 16 vCPUs (AMD EPYC, Intel Xeon).", "r²SCAN+rVV10 elastic constants in VASP, 5 runs (96 to 103 atoms): 1,435 to 2,971 s each on 16 vCPUs (AMD EPYC, Intel Xeon).", "HSE06 levels in VASP, 4 runs (96 to 100 atoms): 334 to 382 s each on 16 vCPUs (AMD EPYC, Intel Xeon).", "r²SCAN optical spectrum in VASP, 4 runs (96 to 100 atoms): 488 to 1,977 s each on 16 vCPUs (AMD EPYC, Intel Xeon).", "r²SCAN+rVV10 elastic constants in VASP, with no result: 1,617 s on 16 vCPUs (AMD EPYC)."]}